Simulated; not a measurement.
{"case": "Sn in place of Ga or In at the interface of In₀.₂₅Ga₀.₇₅As on GaAs(001)", "method": "The results below are calculated by density functional theory, and not measured. Each follows the name of its functional. The learned potential PET-MAD relaxed 109 starting structures. From its lowest and displacements of the best, r²SCAN in our DFT code (PAW, 500 eV, Gaussian smearing of 0.1 eV) relaxed 22 to 0.02 eV/Å on a shifted 3×3 k-mesh, and gave the listed sites' values on 7×7. The cell keeps the clean superlattice's size. HSE06, also in our DFT code, ran on the whole cell at r²SCAN's structures. Its value is its difference from r²SCAN on 2×2, added to r²SCAN's. Taking that on 2×2 with another shift instead moves the energies and shifts that are given by up to 0.01 eV. Band edges are the bulk crystal's in the same functional, placed in the cell by the potential at its atoms. For the lower density, only each region's lowest site, and any undistorted rival of a distorted one, were relaxed again by r²SCAN in a wider cell, with spin where they had it and values on 4×4. The meshes leave a change of under about 0.03 eV between the densities unresolved. A site has spin only where a moment is given. Nothing has spin–orbit coupling.", "check_against_measurements": "Eight partition energies, of B, P and As between Si or Ge and SiGe and of Be and Zn at junctions on GaAs and InP, were compared with values worked out from measured concentrations, after scaling to the measured alloy where that differed. r²SCAN had the preferred side right in all eight and missed them by 0.05 eV (root mean square), and HSE06 by 0.07 eV, against 0.12 eV for guessing no preference. Arsenic was tested only against Ge, and the values on Si are means over two ordered alloys, of which that with 25% Ge gave P no preference. No measurement tested the segregation energies to the interface itself, the shifts, the offsets, any interstitial, any other dopant or host, or any other sort of junction.", "numerical_checks": "In 13 cases at such junctions, r²SCAN single points in VASP came within 0.02 eV of our DFT code's for one segregation energy each and any shift, and a finer k-mesh moved those by up to 0.02 eV. A longer search found no lower site for that energy. In eight more, with Li, Na, Cu, Br, Tl, Pb, Sc and Cd, r²SCAN in VASP came within 0.03 eV.", "limits": "This is one ordered interface at 0 K, with one dopant atom in each cell. It has no steps, dislocations, vacancies, clusters or second phases, which can dominate a real sample, and nothing tests whether so much of the dopant would dissolve.", "interface": "Calculated figures here are r²SCAN's, unless another method is named. The cell is a coherent (001) superlattice of 28 Å of GaAs and 29 Å of In₀.₂₅Ga₀.₇₅As, in the zinc-blende structure, at r²SCAN's lattice constant of GaAs (a = 5.667 Å). The In₀.₂₅Ga₀.₇₅As is compressed by 2.0% in the plane. The In₀.₂₅Ga₀.₇₅As is an ordered stand-in for the random alloy, in which every As has one In and three Ga neighbours. Its cation planes are alternately half In and pure Ga, and the boundary is taken at the plane of Ga before the first with In. The atoms and the period were relaxed in r²SCAN from the ideal lattice's sites. No intermixed or stepped interface was tried, and there are no dislocations.", "definitions": "The segregation energy is that of the cell with Sn on the lowest site found at the interface, less that with it on the lowest found in one side's interior, both in place of Ga or In. It is negative where the dopant prefers the interface, which reaches from about 3.5 Å under the boundary to 3.7 Å over it. The boundary is the height at which GaAs, below, meets In₀.₂₅Ga₀.₇₅As. The energies in sites count from that lowest site at the interface. Every cell is neutral and has one dopant, so in an interior too the dopants form a sheet. Its carriers can pass to the other side, 1 to 2 nm away, so that reference isn't a bulk crystal's at a set Fermi level. The shift is the rise that the dopant gives to the bands of In₀.₂₅Ga₀.₇₅As against those of GaAs, from the electrostatic potential at each side's deep atoms, followed along its slope to the boundary. Only one of the cell's two interfaces is doped. An offset is the edge of In₀.₂₅Ga₀.₇₅As less that of GaAs. Sites that replace different atoms are compared at the chemical potentials that the crystals GaAs and InGa₃As₄ set. It wasn't tried in place of As or as an interstitial, where it may lie lower.", "dopant_density_in_1e14_per_cm2": 1.56, "segregation_energy_eV": {"from the interior of GaAs": {"r2SCAN": -0.09, "HSE06": -0.07}, "from the interior of In₀.₂₅Ga₀.₇₅As": {"r2SCAN": 0.07, "HSE06": 0.06}}, "band_offset_shift_eV": {"r2SCAN": null, "HSE06": null}, "lowest_site_at_the_interface": {"relaxed_in": "r2SCAN", "place": "the second atomic layer of In₀.₂₅Ga₀.₇₅As", "sort": "in place of Ga", "height_over_the_boundary_A": 3.0, "neighbours": "4 As at 2.66 Å", "replaces_atom": 87}, "partition_energy_eV": {"inside In₀.₂₅Ga₀.₇₅As less inside GaAs": {"r2SCAN": -0.15, "HSE06": -0.13}}, "band_offsets_eV": {"r2SCAN": {"clean": {"valence": 0.11, "conduction": -0.23}}, "HSE06": {"clean": {"valence": 0.12, "conduction": -0.24}}}, "at_a_lower_density_in_r2SCAN": {"dopant_density_in_1e14_per_cm2": 0.78, "segregation_energy_eV": {"from the interior of GaAs": -0.07, "from the interior of In₀.₂₅Ga₀.₇₅As": 0.06}, "band_offset_shift_eV": null, "neighbours_at_the_interface": "4 As at 2.62 to 2.63 Å"}, "sites": [{"relaxed_in": "r2SCAN", "place": "the interior of GaAs", "sort": "in place of Ga", "height_over_the_boundary_A": -14.2, "neighbours": "4 As at 2.65 to 2.66 Å", "replaces_atom": 37, "counts_as_the_interface": false, "energy_eV": {"r2SCAN": 0.09, "HSE06": 0.07}}, {"relaxed_in": "r2SCAN", "place": "the seventh atomic layer of GaAs", "sort": "in place of Ga", "height_over_the_boundary_A": -8.5, "neighbours": "4 As at 2.65 Å", "replaces_atom": 55, "counts_as_the_interface": false, "energy_eV": {"r2SCAN": 0.07}}, {"relaxed_in": "r2SCAN", "place": "the third atomic layer of GaAs", "sort": "in place of Ga", "height_over_the_boundary_A": -2.8, "neighbours": "4 As at 2.66 Å", "replaces_atom": 71, "counts_as_the_interface": true, "energy_eV": {"r2SCAN": 0.02, "HSE06": 0.0}, "band_offset_shift_eV": {"r2SCAN": null, "HSE06": null}}, {"relaxed_in": "r2SCAN", "place": "the first atomic layer of GaAs", "sort": "in place of Ga", "height_over_the_boundary_A": 0.0, "neighbours": "4 As at 2.65 Å", "replaces_atom": 77, "counts_as_the_interface": true, "energy_eV": {"r2SCAN": 0.03}, "band_offset_shift_eV": {"r2SCAN": null}}, {"relaxed_in": "r2SCAN", "place": "the second atomic layer of In₀.₂₅Ga₀.₇₅As", "sort": "in place of In", "height_over_the_boundary_A": 2.9, "neighbours": "4 As at 2.65 to 2.66 Å", "replaces_atom": 85, "counts_as_the_interface": true, "energy_eV": {"r2SCAN": 0.08}, "band_offset_shift_eV": {"r2SCAN": null}}, {"relaxed_in": "r2SCAN", "place": "the second atomic layer of In₀.₂₅Ga₀.₇₅As", "sort": "in place of Ga", "height_over_the_boundary_A": 3.0, "neighbours": "4 As at 2.66 Å", "replaces_atom": 87, "counts_as_the_interface": true, "energy_eV": {"r2SCAN": 0.0, "HSE06": 0.0}, "band_offset_shift_eV": {"r2SCAN": null, "HSE06": null}}, {"relaxed_in": "r2SCAN", "place": "the interior of In₀.₂₅Ga₀.₇₅As", "sort": "in place of Ga", "height_over_the_boundary_A": 11.8, "neighbours": "4 As at 2.65 Å", "replaces_atom": 109, "counts_as_the_interface": false, "energy_eV": {"r2SCAN": -0.03}}, {"relaxed_in": "r2SCAN", "place": "the interior of In₀.₂₅Ga₀.₇₅As", "sort": "in place of Ga", "height_over_the_boundary_A": 14.7, "neighbours": "4 As at 2.66 to 2.67 Å", "replaces_atom": 119, "counts_as_the_interface": false, "energy_eV": {"r2SCAN": -0.07, "HSE06": -0.06}}], "change_in_an_electrons_potential_energy": {"about": "In r²SCAN, with the dopant on that lowest site: the median over the other atoms in slices of 4 Å, against the deep atoms of GaAs.", "height_over_the_boundary_A": [-26, -22, -18, -14, -10, -6, -2, 1, 6, 10, 14, 18, 22, 26, 29], "eV": [0.04, 0.03, 0.02, 0.0, -0.03, -0.07, -0.14, -0.25, -0.18, -0.03, 0.02, 0.05, 0.06, 0.06, 0.05]}, "why_null": ["For r²SCAN's shift, HSE06's shift, the lower density's shift and a shift in sites: the doped cell has a partly filled band or bent bands, so that the shift depends on where it's read."], "structures": {"about": "Cartesian positions in Å, both relaxed in r²SCAN. The doped one has the lowest site at the interface, and began from PET-MAD's relaxed structure. Atoms count from 1.", "cell": [[8.0147, 0.0, 0.0], [0.0, 8.0147, 0.0], [0.0, 0.0, 57.7388]], "boundary_z": 27.62, "clean": ["As 4.007 2.028 0.699", "As -0.001 6.035 0.699", "As 4.007 5.987 0.699", "As -0.001 1.980 0.699", "Ga -0.001 0.000 2.137", "Ga 4.007 4.008 2.137", "Ga 4.007 0.000 2.095", "Ga -0.001 4.007 2.095", "As 2.012 0.000 3.533", "As 6.020 4.007 3.533", "As 6.001 0.000 3.533", "As 1.994 4.007 3.533", "Ga 2.003 2.004 4.950", "Ga 6.010 6.011 4.950", "Ga 2.003 6.011 4.950", "Ga 6.011 2.004 4.950", "As 4.007 2.006 6.367", "As 0.000 6.014 6.367", "As 4.007 6.008 6.367", "As 0.000 2.001 6.367", "Ga 0.000 0.000 7.786", "Ga 4.007 4.007 7.786", "Ga 4.007 0.000 7.781", "Ga -0.001 4.007 7.781", "As 2.004 0.000 9.200", "As 6.011 4.007 9.201", "As 6.010 0.000 9.201", "As 2.002 4.007 9.201", "Ga 2.003 2.003 10.618", "Ga 6.010 6.011 10.617", "Ga 2.003 6.011 10.617", "Ga 6.011 2.004 10.618", "As 4.007 2.003 12.034", "As 0.000 6.011 12.034", "As 4.007 6.010 12.034", "As 0.000 2.003 12.034", "Ga 0.000 0.000 13.451", "Ga 4.007 4.007 13.451", "Ga 4.007 -0.001 13.451", "Ga 0.000 4.007 13.451", "As 2.003 -0.001 14.868", "As 6.010 4.007 14.868", "As 6.011 0.000 14.868", "As 2.004 4.007 14.868", "Ga 2.003 2.003 16.285", "Ga 6.011 6.011 16.285", "Ga 2.003 6.010 16.285", "Ga 6.011 2.003 16.285", "As 4.007 2.002 17.702", "As 0.000 6.009 17.702", "As 4.007 6.011 17.702", "As 0.000 2.004 17.702", "Ga 0.000 -0.001 19.116", "Ga 4.007 4.007 19.117", "Ga 4.007 -0.001 19.121", "Ga 0.000 4.006 19.121", "As 2.001 -0.001 20.536", "As 6.008 4.007 20.536", "As 6.013 -0.001 20.536", "As 2.006 4.006 20.536", "Ga 2.003 2.003 21.953", "Ga 6.011 6.010 21.953", "Ga 2.003 6.010 21.952", "Ga 6.010 2.003 21.953", "As 4.007 1.994 23.369", "As -0.001 6.001 23.369", "As 4.007 6.020 23.369", "As -0.001 2.012 23.369", "Ga -0.001 -0.001 24.765", "Ga 4.007 4.007 24.765", "Ga 4.006 0.000 24.808", "Ga -0.001 4.007 24.808", "As 1.979 0.000 26.203", "As 5.986 4.007 26.203", "As 6.034 -0.001 26.203", "As 2.027 4.007 26.203", "Ga 2.003 2.003 27.622", "Ga 6.010 6.011 27.622", "Ga 2.002 6.011 27.622", "Ga 6.010 2.003 27.622", "As 4.006 1.900 29.031", "As -0.001 5.907 29.031", "As 4.006 6.116 29.031", "As -0.001 2.108 29.031", "In -0.002 0.000 30.529", "In 4.005 4.008 30.529", "Ga 4.006 0.001 30.583", "Ga -0.002 4.008 30.583", "As 2.067 0.001 32.084", "As 6.074 4.008 32.084", "As 5.945 0.001 32.084", "As 1.937 4.008 32.084", "Ga 2.002 2.005 33.498", "Ga 6.009 6.012 33.498", "Ga 2.002 6.012 33.497", "Ga 6.009 2.004 33.498", "As 4.006 1.923 34.911", "As -0.002 5.930 34.911", "As 4.005 6.093 34.911", "As -0.002 2.086 34.911", "In -0.001 0.001 36.434", "In 4.006 4.009 36.435", "Ga 4.006 0.001 36.441", "Ga -0.002 4.008 36.442", "As 2.079 0.001 37.966", "As 6.086 4.008 37.966", "As 5.934 0.001 37.965", "As 1.926 4.008 37.966", "Ga 2.003 2.005 39.379", "Ga 6.010 6.012 39.380", "Ga 2.002 6.012 39.379", "Ga 6.010 2.004 39.379", "As 4.006 1.927 40.793", "As -0.001 5.934 40.793", "As 4.006 6.090 40.793", "As -0.001 2.083 40.793", "In 0.000 0.001 42.320", "In 4.008 4.008 42.320", "Ga 4.007 0.001 42.320", "Ga 0.000 4.008 42.320", "As 2.081 0.001 43.848", "As 6.089 4.008 43.848", "As 5.933 0.001 43.847", "As 1.925 4.008 43.847", "Ga 2.003 2.005 45.261", "Ga 6.011 6.012 45.262", "Ga 2.003 6.012 45.261", "Ga 6.010 2.004 45.261", "As 4.007 1.928 46.675", "As 0.000 5.936 46.675", "As 4.007 6.088 46.675", "As 0.000 2.080 46.675", "In 0.000 0.001 48.206", "In 4.008 4.008 48.207", "Ga 4.007 0.001 48.199", "Ga 0.000 4.008 48.199", "As 2.085 0.001 49.730", "As 6.093 4.008 49.730", "As 5.930 0.000 49.729", "As 1.923 4.008 49.730", "Ga 2.004 2.004 51.143", "Ga 6.011 6.012 51.143", "Ga 2.004 6.011 51.143", "Ga 6.011 2.004 51.143", "As 4.007 1.939 52.557", "As 0.000 5.947 52.557", "As 4.007 6.076 52.557", "As 0.000 2.068 52.557", "In 0.000 0.000 54.111", "In 4.007 4.007 54.112", "Ga 4.007 0.000 54.058", "Ga 0.000 4.007 54.058", "As 2.108 0.000 55.610", "As 6.115 4.007 55.610", "As 5.906 0.000 55.609", "As 1.899 4.008 55.610", "Ga 2.003 2.004 57.019", "Ga 6.011 6.011 57.019", "Ga 2.003 6.011 57.019", "Ga 6.010 2.004 57.019"], "doped": ["As 3.997 2.050 0.688", "As -0.010 6.057 0.688", "As 3.997 6.008 0.688", "As -0.010 2.001 0.688", "Ga -0.011 0.022 2.122", "Ga 3.997 4.029 2.122", "Ga 3.997 0.022 2.077", "Ga -0.011 4.029 2.077", "As 2.003 0.022 3.512", "As 6.010 4.029 3.512", "As 5.991 0.022 3.512", "As 1.983 4.029 3.512", "Ga 1.993 2.025 4.923", "Ga 6.000 6.033 4.923", "Ga 1.993 6.033 4.923", "Ga 6.000 2.025 4.923", "As 3.996 2.028 6.335", "As -0.011 6.035 6.336", "As 3.996 6.030 6.335", "As -0.011 2.023 6.336", "Ga -0.011 0.021 7.750", "Ga 3.996 4.029 7.750", "Ga 3.996 0.022 7.744", "Ga -0.012 4.029 7.745", "As 1.994 0.021 9.159", "As 6.000 4.029 9.160", "As 5.998 0.021 9.158", "As 1.991 4.029 9.160", "Ga 1.992 2.024 10.570", "Ga 5.999 6.033 10.570", "Ga 1.992 6.033 10.571", "Ga 5.999 2.024 10.570", "As 3.995 2.024 11.983", "As -0.012 6.033 11.982", "As 3.995 6.033 11.984", "As -0.012 2.024 11.981", "Ga -0.013 0.021 13.395", "Ga 3.995 4.028 13.394", "Ga 3.995 0.021 13.397", "Ga -0.013 4.028 13.390", "As 1.990 0.021 14.808", "As 6.000 4.028 14.804", "As 6.000 0.021 14.808", "As 1.989 4.028 14.803", "Ga 1.988 2.027 16.217", "Ga 6.000 6.029 16.217", "Ga 1.988 6.029 16.217", "Ga 6.000 2.027 16.217", "As 3.994 2.028 17.625", "As -0.013 6.028 17.634", "As 3.994 6.027 17.625", "As -0.013 2.027 17.634", "Ga -0.014 0.020 19.040", "Ga 3.994 4.028 19.041", "Ga 3.993 0.020 19.026", "Ga -0.014 4.028 19.053", "As 1.996 0.019 20.443", "As 5.991 4.027 20.462", "As 5.990 0.019 20.442", "As 1.996 4.027 20.463", "Ga 1.997 2.013 21.864", "Ga 5.989 6.040 21.864", "Ga 1.997 6.040 21.865", "Ga 5.988 2.013 21.863", "As 3.993 2.010 23.295", "As -0.015 6.040 23.259", "As 3.993 6.043 23.296", "As -0.015 2.011 23.257", "Ga -0.014 0.019 24.679", "Ga 3.993 4.026 24.687", "Ga 3.993 0.019 24.739", "Ga -0.015 4.025 24.645", "As 1.958 0.018 26.135", "As 6.012 4.025 26.077", "As 6.029 0.019 26.135", "As 1.973 4.025 26.074", "Ga 1.952 2.051 27.516", "Ga 6.033 6.001 27.515", "Ga 1.951 5.999 27.514", "Ga 6.033 2.050 27.519", "As 3.992 2.040 28.858", "As -0.014 5.919 28.992", "As 3.992 6.005 28.852", "As -0.014 2.133 28.993", "In -0.004 0.018 30.493", "In 3.998 4.025 30.522", "Sn 4.011 0.013 30.578", "Ga -0.010 4.026 30.566", "As 1.922 0.020 32.224", "As 6.071 4.027 32.086", "As 6.096 0.021 32.236", "As 1.926 4.027 32.084", "Ga 1.967 2.060 33.567", "Ga 6.041 5.992 33.572", "Ga 1.968 5.994 33.566", "Ga 6.041 2.063 33.573", "As 4.003 1.946 34.938", "As -0.002 5.901 35.007", "As 4.003 6.107 34.938", "As -0.002 2.153 35.009", "In -0.004 0.020 36.465", "In 4.004 4.026 36.478", "Ga 4.003 0.019 36.477", "Ga 0.001 4.028 36.584", "As 2.075 0.019 38.001", "As 6.059 4.027 38.045", "As 5.931 0.019 38.000", "As 1.953 4.027 38.049", "Ga 2.011 2.012 39.435", "Ga 5.997 6.040 39.433", "Ga 2.012 6.040 39.435", "Ga 5.997 2.014 39.432", "As 4.005 1.932 40.852", "As -0.003 5.957 40.831", "As 4.005 6.122 40.853", "As -0.004 2.098 40.830", "In -0.005 0.020 42.360", "In 4.003 4.027 42.358", "Ga 4.004 0.020 42.385", "Ga -0.005 4.027 42.354", "As 2.071 0.020 43.892", "As 6.085 4.028 43.880", "As 5.935 0.021 43.893", "As 1.920 4.028 43.880", "Ga 1.996 2.027 45.295", "Ga 6.008 6.029 45.295", "Ga 1.996 6.029 45.295", "Ga 6.008 2.027 45.296", "As 4.001 1.950 46.702", "As -0.006 5.953 46.706", "As 4.001 6.106 46.702", "As -0.006 2.103 46.707", "In -0.007 0.021 48.229", "In 4.000 4.028 48.230", "Ga 4.000 0.021 48.220", "Ga -0.007 4.028 48.227", "As 2.078 0.021 49.747", "As 6.084 4.029 49.750", "As 5.922 0.021 49.747", "As 1.916 4.029 49.750", "Ga 1.996 2.024 51.157", "Ga 6.002 6.033 51.156", "Ga 1.996 6.033 51.157", "Ga 6.003 2.024 51.156", "As 3.999 1.961 52.566", "As -0.008 5.969 52.565", "As 3.999 6.097 52.566", "As -0.008 2.089 52.565", "In -0.009 0.021 54.116", "In 3.998 4.029 54.116", "Ga 3.998 0.021 54.061", "Ga -0.009 4.029 54.060", "As 2.099 0.022 55.608", "As 6.107 4.029 55.608", "As 5.897 0.022 55.608", "As 1.889 4.029 55.608", "Ga 1.994 2.025 57.012", "Ga 6.001 6.032 57.012", "Ga 1.994 6.033 57.012", "Ga 6.001 2.025 57.012"]}, "run_times": ["r²SCAN relaxation in our DFT code, 23 runs (160 atoms): 259 to 861 s each on 16 vCPUs (AMD EPYC).", "search of the dopant's sites with the learned potential PET-MAD (160 atoms): 133 s on 16 vCPUs (Intel Xeon).", "r²SCAN single point in our DFT code, 12 runs (2 to 160 atoms): 5 to 132 s each on 16 vCPUs (AMD EPYC).", "r²SCAN single point in our DFT code, 17 runs (160 atoms): 225 to 494 s each on 32 vCPUs (AMD EPYC, Intel Xeon).", "HSE06 single point in our DFT code, 10 runs (160 atoms): 170 to 231 s each on 32 vCPUs (AMD EPYC).", "r²SCAN relaxation in our DFT code, 4 runs (320 atoms): 176 to 587 s each on 32 vCPUs (AMD EPYC).", "r²SCAN single point in our DFT code, 4 runs (320 atoms): 502 to 582 s each on 60 vCPUs (AMD EPYC, Intel Xeon).", "r²SCAN band edges of a bulk crystal in our DFT code, 4 runs (2 to 8 atoms): 2 to 16 s each on 16 vCPUs (AMD EPYC).", "HSE06 band edges of a bulk crystal in our DFT code, 2 runs (2 to 8 atoms): 8 to 35 s each on 16 vCPUs (AMD EPYC)."]}